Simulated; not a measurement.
{"formula": "ZnGaCr4Se8", "space_group": "F-43m", "property": "relaxed structure and formation energy", "method": {"name": "r²SCAN", "program": "dft", "known_error": "On magnetic metals in our tests, it missed measured formation enthalpies by 0.08 eV per atom and volumes by 2% on average. Its competing phases and elements may have used any of our builds. Put on one zero, their energies agreed within 0.13 meV per atom in nine of ten, but about one magnetic run in fifty ended in another state."}, "notes": ["A learned potential took the relaxation's first steps, and DFT finished it. No distortion of lower symmetry was looked for, except any that an order of spins or orbitals brings, so the crystal may be unstable against one.", "The hull is built from a list of measured and predicted phases of these elements, in the same method. Most of those were relaxed by a learned potential and then loosely by DFT, which in a few left the potential's cell as it was.", "In our tests the cohesive energies of 22 transition metals missed by 0.4 eV per atom on average, and a compound carries its elements' errors in proportion.", "The states at the Fermi level are averaged over about 0.1 eV.", "A label such as Se1 counts that element's sites, in the structure's order.", "Our list of phases has no other structure of this formula, so none was compared.", "Without a U, r²SCAN can turn an insulating sulfide or selenide with moments into a metal, as r²SCAN did GaV₄S₈ in our tests, though most such metals had no gap in HSE06 either.", "r²SCAN can give a metal moments that are too large, or that the real one lacks, and can choose the wrong order."], "structure": {"cell": {"a": 10.603}, "sites": [["Zn", "4a", 0, 0, 0], ["Ga", "4c", 0.25, 0.25, 0.25], ["Cr", "16e", 0.6268, 0.6268, 0.6268], ["Se", "16e", 0.3846, 0.3846, 0.3846], ["Se", "16e", 0.8659, 0.8659, 0.8659]], "relaxed_in": "r²SCAN", "before_relaxation": {"source": "a guess, made by putting other elements into another crystal's structure, and relaxing or resizing it with learned potentials", "space_group": "F-43m", "cell": {"a": 10.572}, "sites": [["Zn", "4a", 0, 0, 0], ["Ga", "4c", 0.25, 0.25, 0.25], ["Cr", "16e", 0.627, 0.627, 0.627], ["Se", "16e", 0.3844, 0.3844, 0.3844], ["Se", "16e", 0.8658, 0.8658, 0.8658]]}}, "values": {"formation_energy_eV_per_atom": -0.815, "energy_above_hull_meV_per_atom": 18, "cohesive_energy_eV_per_atom": 3.56, "band_gap_eV": 0.0, "states_at_fermi_level_per_eV_per_atom": 0.38, "unenhanced_sommerfeld_coefficient_mJ_per_K2_per_mol_of_atoms": 0.91, "density_g_per_cm3": 5.43, "volume_Å3_per_atom": 21.29, "magnetic_order": "ferromagnetic", "kind_of_order_is_decided_in_this_method": true, "net_moment_μB_per_formula_unit": 12.74, "dimensions_of_bonding": 3, "is_polar": false, "nearest_neighbours_Å": {"Zn–Se": 2.46, "Ga–Se": 2.47, "Cr–Se": 2.54}, "neighbours": {"Zn": "4 Se at 2.46 Å [ZnSe₄ tetrahedron]", "Ga": "4 Se at 2.47 Å [GaSe₄ tetrahedron]", "Cr": "6 Se (3 at 2.54 and 3 at 2.57 Å) [CrSe₆ octahedron, angles 85 to 94°]", "Se1": "1 Ga at 2.47 Å and 3 Cr at 2.57 Å", "Se2": "1 Zn at 2.46 Å and 3 Cr at 2.54 Å"}, "shortest_distances_of_other_pairs_Å": {"Cr–Cr": 3.69}, "lowest_mixture_of_other_formulas": [{"formula": "ZnCr2Se4", "space_group": "Fd-3m", "share_of_atoms": 0.5, "formation_energy_eV_per_atom": -0.869, "structure_is_from": "the Materials Project"}, {"formula": "Cr3Se4", "space_group": "C2/m", "share_of_atoms": 0.25, "formation_energy_eV_per_atom": -0.826, "structure_is_from": "the Materials Project"}, {"formula": "GaCrSe3", "space_group": "Pnma", "share_of_atoms": 0.179, "formation_energy_eV_per_atom": -0.795, "structure_is_from": "the Materials Project"}, {"formula": "GaSe", "space_group": "P6_3/mmc", "share_of_atoms": 0.071, "formation_energy_eV_per_atom": -0.693, "structure_is_from": "the Materials Project"}], "energy_above_that_mixture_meV_per_atom": 18}, "notes_on_the_results": {"notes": ["Through its 4 Se, Zn shares corners with 12 Cr. Through its 4 Se, Ga shares corners with 12 Cr. Through its 6 Se, Cr shares edges with 6 Cr, and corners with 3 Zn and 3 Ga.", "The formation energy is relative to hcp Zn, α-Ga, antiferromagnetic bcc Cr and trigonal Se.", "The relaxed crystal is itself among the listed phases, one built by analogy with a form of CuGaCr₄Se₈."]}, "run_times": {"relaxation_and_ground_state": ["The learned potential PET-OMat, first guess at the structure, which DFT may not use (14 atoms): 10 s on 4 vCPUs (AMD EPYC).", "r²SCAN single point, 2 runs (14 atoms, spin-polarised): 15 s (3×3×3 k-mesh) and 29 s (6×6×6 k-mesh, light settings) on 4 vCPUs (AMD EPYC).", "r²SCAN single point, 8 runs (spin-polarised): from 14 s (14 atoms, 6×6×6 k-mesh, light settings) to 45 s (28 atoms, 256 k-points) on 16 vCPUs (AMD EPYC), summing to 3.2 min.", "r²SCAN relaxation, 2 runs (spin-polarised, 5 steps): 17 s (14 atoms, 5×5×5 k-mesh) and 32 s (28 atoms, 64 k-points) on 16 vCPUs (AMD EPYC).", "r²SCAN single point with band energies (14 atoms, 8×8×8 k-mesh, bands at 47 k-points, spin-polarised): 20 s on 16 vCPUs (AMD EPYC).", "Together these used 73 vCPU-minutes."]}}